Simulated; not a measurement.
{"formula": "BaPdCuP2", "space_group": "I-4m2", "property": "electric field gradients and quadrupole couplings", "method": {"name": "r²SCAN", "program": "dft", "known_error": "In our tests on 74 crystals, 83 quadrupole couplings of various elements lay typically 10% from the measured ones, and within 25% four times in five, though small ones can be far off."}, "notes": ["The gradients are for atoms at rest. Vzz is the tensor's principal value of largest size. A coupling is the size of eQVzz/h, for the isotope's tabulated quadrupole moment Q (Stone, IAEA, INDC(NDS)-0833, 2021)."], "caution": "Some of these results are doubtful; see the notes after them.", "values": {"sites": {"Ba": {"Vzz_1e21_V_per_m2": -0.2, "asymmetry": 0.0, "isotope": "137Ba", "quadrupole_coupling_size_MHz": 1.12, "highest_NQR_line_MHz": 0.562}, "Pd": {"Vzz_1e21_V_per_m2": null}, "Cu": {"Vzz_1e21_V_per_m2": 1.19, "asymmetry": 0.0, "Vzz_axis": "along c", "isotope": "63Cu", "quadrupole_coupling_size_MHz": 6.32, "highest_NQR_line_MHz": 3.16}, "P": {"Vzz_1e21_V_per_m2": 8.13, "asymmetry": 0.06}}}, "structure": {"cell": {"a": 4.328, "c": 9.898}, "sites": [["Ba", "2a", 0, 0, 0], ["Pd", "2c", 0, 0.5, 0.25], ["Cu", "2d", 0, 0.5, 0.75], ["P", "4e", 0, 0, 0.3793]], "relaxed_in": "r²SCAN", "starting_structure": "a calculated one from the Alexandria database"}, "ground_state": {"method": "r²SCAN", "program": "dft", "energy_above_hull_meV_per_atom": 89, "magnetic_order": "none"}, "notes_on_the_results": {"notes": ["In 10²¹ V/m², Vzz comes out as +2.35 (asymmetry 0.00) at Pd. That isn't given as a value, since it's what is left of large parts that cancel, on which our codes have disagreed.", "By Löwdin's projections, Cu's d orbitals hold 9.74 electrons, and dxy + dx²−y² − (dxz + dyz)/2 − dz² is +0.02, with z along the axis of Vzz. These counts move charge from anions to cations, so they compare only between sites with like neighbours, and to about 0.03 electron. A positive imbalance makes Vzz more positive, but uneven p orbitals, which aren't counted, often outweigh it.", "At Ba and P, a coarser mesh of k-points may change the gradient by up to a quarter, or by 0.04 × 10²¹ V/m² where it is small."]}, "run_times": {"this_property": ["r²SCAN single point with electric field gradients, 2 runs (5 atoms): 24 s (2,025 k-points) and 46 s (4,500 k-points) on 4 vCPUs (AMD EPYC).", "r²SCAN single point (5 atoms, 972 k-points): 19 s on 4 vCPUs (AMD EPYC).", "Together these used 5.9 vCPU-minutes."]}}